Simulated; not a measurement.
{"formula": "SiSeS", "space_group": "C2/m", "property": "point defect", "of": {"defect": "Mn on Si's site"}, "method": {"name": "r²SCAN+rVV10 supercell at one k-point, searched from several starting structures in PBEsol, corrected for its size, and set against HSE06's band edges", "program": "VASP 6.6.1, with our DFT code for the band edges and the permittivity, and pydefect 0.10.1 for the correction", "known_error": "Twenty-nine levels of Ti to Cu, nearly all in tetrahedral semiconductors, were 0.2 eV from measured ones on average, but both in gaps of over 3.5 eV were 0.8 too high; formation energies were 0.5 eV off for Schottky and Frenkel pairs, nearly all in halides, and a like calculation of neutral oxygen vacancies was 0.8 eV off."}, "notes": ["Charges from +3 to −3 were calculated, in a supercell of 48 atoms whose images lie 11.4 Å apart. There, at one mean-value k-point, away from Γ, VASP relaxed 39 defect structures with PBEsol, and then, with r²SCAN+rVV10, the best at each charge that the defect held. A relaxation stops, often at its first step in the second functional, once it is predicted to gain under 4 meV more in the first or 8 meV in the second, and that gain is counted. One that runs out of steps may have up to 50 meV left. The size correction (after Kumagai and Oba) uses a static permittivity of 3.7 to 8.4 by axis.", "Where Mn has a partly filled d or f shell, its levels are less sure, since r²SCAN misplaces such a shell.", "The remaining notes are on the crystal's structure and ground state.", "The gap in r²SCAN+rVV10 is typically 20 to 30% too narrow, by our tests."], "caution": "Some of these results are doubtful; see the notes after them.", "values": {"host_band_gap_eV": 3.14, "stable_charges": [0, -1, -2], "transition_levels": [{"charges": "0/-1", "above_valence_band_eV": 1.44, "below_conduction_band_eV": 1.7}, {"charges": "-1/-2", "above_valence_band_eV": 2.62, "below_conduction_band_eV": 0.52}], "formation_energy_with_fermi_level_at_valence_band_top_eV": {"+1": 1.74, "0": 1.51, "-1": 2.95, "-2": 5.57}, "formation_energy_with_fermi_level_in_mid_gap_eV": 1.38, "growth_for_these_energies": {"favours_the_defect": "most", "chemical_potentials_from_elements_at_0_K_eV": {"Mn": -2.06, "Si": -1.51}, "in_equilibrium_with": ["the phases into which the crystal would decompose, in its place", "solid SiSe₂ (structure by analogy)", "solid MnSe₂ (structure by analogy)"]}, "unpaired_electrons": {"0": 3, "-1": 4, "-2": 5}, "capture_of_a_carrier": {"charge_before": 0, "captures": "electron", "zero_phonon_line_eV": 1.7, "relaxation_energy_eV": 0.47, "mean_phonon_energy_meV": 33, "huang_rhys_factor": null, "classical_barrier_to_nonradiative_capture_eV": null, "emission_peak_if_radiative_eV": 1.23, "emission_width_at_300_K_eV": 0.39}}, "structure": {"cell": {"a": 11.296, "b": 5.684, "c": 5.688, "beta": 120.38}, "sites": [["Si", "4g", 0, 0.2439, 0], ["Se", "4i", 0.3734, 0, 0.6543], ["S", "4i", 0.1137, 0, 0.9046]], "relaxed_in": "r²SCAN+rVV10", "starting_structure": "a calculated one from the Open Quantum Materials Database"}, "ground_state": {"method": "r²SCAN+rVV10", "program": "our DFT code", "energy_above_hull_meV_per_atom": 15, "magnetic_order": "none"}, "notes_on_the_results": {"notes": ["Aligned by the mean electrostatic potential, HSE06's valence-band top lies 0.38 eV below r²SCAN+rVV10's, and its conduction-band bottom 0.28 eV above r²SCAN+rVV10's, whose gap is 2.49 eV with the supercell's settings. Unless it is said below, a deep level stays put while those edges move, so its depth changes by that edge's shift.", "No positive state was found to be stable in the gap (though the crossing (+1/0) lies only 0.23 eV inside the valence band).", "At a charge of 0, with three unpaired electrons and 89% of the atoms' spin on one Mn, it has 2 S at 2.20 Å and 2 Se at 2.34 Å, where Si had 2 S at 2.14 Å and 2 Se at 2.28 Å. At a charge of −1, with four unpaired electrons and 97% of the atoms' spin on one Mn, it has 2 S at 2.28 Å, 2 Se at 2.41 Å and 1 Si at 2.78 Å, where Si had 2 S at 2.14 Å, 2 Se at 2.28 Å and 1 Si at 2.77 Å. At a charge of −2, with five unpaired electrons and 96% of the atoms' spin on one Mn, it has 2 S at 2.39 Å, 2 Se at 2.52 Å and 2 Si at 2.76 to 2.87 Å, where Si had 2 S at 2.14 Å, 2 Se at 2.28 Å and 2 Si at 2.77 to 2.91 Å.", "These energies put the crystal 15 meV per atom above its competing phases of other formulas, which is within the functional's error, so it is taken as level with them, which narrows the chemical potentials' range or fixes them.", "At a charge of 0 the defect can capture an electron from the conduction-band bottom, which frees 1.70 eV. The atoms then move, by 6.3 amu^½ Å in mass-weighted distance, and give 0.47 eV to phonons, so the emission peaks at 1.23 eV. Of that relaxation, 0.10 eV is the correction for the cell's size, mostly for the ions' polarisation beyond it. The motion and its forces are only those within the cell. By the forces that set off that motion, the phonons' mean energy is 33 meV. That makes the band 0.30 eV wide at half its height in the cold, and 0.39 eV at 300 K. The classical barrier to capture and the Huang–Rhys factor are too sensitive to the small forces that were left on the initial structure to be given. Any error in HSE06's gap passes into these energies. Stiff modes rule the phonons' mean energy, and far softer ones the atoms' motion, so a Huang–Rhys factor made from that energy couldn't be trusted. This isn't the light of a transition within Mn's own d or f shells, which wasn't calculated. In our tests in GaN, this method's emission peaks were 0.15 to 0.9 eV too low.", "With the Fermi level at the valence-band top, the formation energy is 11.52 eV at a charge of −3. By these runs that charge is never stable, and in a larger cell the defect may not keep it.", "Elemental Mn is taken as antiferromagnetic, body-centred cubic δ-Mn. That came out below α-Mn, the real form at room temperature, in the collinear magnetic orders that we calculated. With the Fermi level less than 0.36 eV below the conduction-band bottom its energy is below zero, so it would form until it had pushed the Fermi level back.", "At a charge of +1, where it isn't stable, the last carriers may be the band's own, which only so small a cell holds near the defect. Only the nearest neighbours are listed, so longer bonds may be left out. HSE06 often makes so wide a gap too narrow, by a few tenths of an eV or, in the widest, by over 2 eV, so levels may lie further from one edge or both than is given, and one just inside the true gap may be missed. The edges' error also passes into the formation energies of charged states, and of those with a shallow or localised carrier."]}, "run_times": {"this_property": ["Our DFT code, r²SCAN single point, 2 runs (6 atoms): 7 s (60 k-points) and 10 s (245 k-points) on 4 vCPUs (AMD EPYC).", "Our DFT code, r²SCAN single point with band energies, 4 runs (6 atoms): from 6 s (60 k-points, bands at 15 k-points) to 10 s (60 k-points, bands at 118 k-points) on 4 vCPUs (AMD EPYC), summing to 30 s.", "Our DFT code, HSE06 single point with band energies, 2 runs (6 atoms, 60 k-points): 33 s (bands at 3 k-points) and 37 s (bands at 1 k-point) on 16 vCPUs (AMD EPYC).", "Our DFT code, r²SCAN DFPT Γ-point phonons, permittivity and Born charges with their ground state (6 atoms, 120 k-points, further k-points of its own for the field's response): 21 s on 16 vCPUs (AMD EPYC).", "pydefect, finite-size charge corrections, 43 runs: 2 to 3 s each on 4 vCPUs, summing to 1.7 min.", "Its runs, timed or not, include those on the perfect crystal, and any on an element, but not those behind its hull of competing phases."]}}